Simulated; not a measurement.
{"what": "the O 1s XPS line at a defect", "defect": "a vacancy of O", "place": "3.8 Å from the electrode's outer plane at interface 1, in the amorphous HfO₂", "stack": "amorphous HfO₂ between Ti₃AlC(001) electrodes", "series": ["XPS lines: A vacancy of O, in a stack of amorphous HfO₂ between Ti₃AlC(001) electrodes, by its depth"], "model": "The clean cell has 285 atoms and an area of 139 Å², with sides of 11.8 and 11.8 Å. It repeats the electrode and the oxide with no vacuum, so it's a shorted capacitor with two interfaces, whose outer planes of metal are 18.5 Å apart. The electrode is 5 atomic planes of cubic antiperovskite Ti₃AlC(001), ending in its planes of Ti and Al, as a stand-in for TiAlC. It has r²SCAN's lattice. The oxide has its exact formula, with no further oxygen for the electrode. So thin a glass lies partly in layers along the electrodes. The learned potential PET-MAD melted the oxide and cooled it over 19 ps to its bulk's density, with springs that kept the electrode whole and the layers from mixing. r²SCAN took the lowest of 3 such stacks, tried 14 local disturbances on it (none of the last round lowered it by over 0.06 eV), and relaxed its atoms and period. It is one model, and a real interface has many structures. A barrier comes from a straight line through the oxide's inner potentials, extended towards the metal, though in a glass they can bend. ", "method": "XPS binding energies by ΔSCF in VASP 6.6.1, with plane waves to 420 eV and PAW potentials, in the meta-GGA r²SCAN, the meta-GGA LAK and the GGA PBEsol, each self-consistent. A binding energy is the total energy with one core electron taken from one atom, less the ground state's, with the atoms held. The valence electrons relax about the hole. The hole is spherical and has no spin, and the other core electrons are frozen, so there are no multiplets, spin–orbit splittings, satellites or widths. The structures were relaxed beforehand in our DFT code's r²SCAN. The runs have the one k-point (¼, ¼, 0), 0.2 eV of Gaussian smearing and no spin. The electron goes to the Fermi level, so the cell stays neutral. The hole's periodic images are removed by this study's own model of a Gaussian charge between grounded plates, with the oxide's calculated optical permittivity. The metal's electrons screen the hole, partly on its own atom, whose gain is counted in the bands within about 1 eV of the Fermi level. Holes are made only in the metal and within about 5.5 Å of it, since in so small a cell a further one and its images can pull the oxide's conduction band down to the Fermi level. The defect has the lowest form that a search found near its site, from starts that were built by rule or proposed by learned potentials. It's named as it was built, and its bonds show what it became. Only a few of the added and near atoms have a hole. Most near ones were picked for a bond to an added atom or for the largest change of their potential in our DFT code, so they aren't typical. The Fermi level sets its charge. Its own images are removed by that model too, with the static permittivity and a charge that is fitted to the far atoms' levels. The PAW files are Al_GW, C, Hf_sv_GW, O and Ti_sv. Where mixing didn't settle, a run went on by direct minimisation, and any error from FEXCP is that first try's.", "known_errors": "Against measurements, this study's HSE06 values (r²SCAN's at metals) were off on average by 0.32 eV (28.4%) in 55 shifts of atoms at interfaces or defects (with the right sign in 50 of the 51 of 0.3 eV or more), 0.33 eV (12.1%) in 16 shifts between layers (with the right sign in 16 of the 16 of 0.3 eV or more) and 0.42 eV (42% of a typical shift of 1 eV) in 38 lines counted from another element's or from a metal's Fermi level. Our marks are 25% with nine right signs in ten for each of the first two groups, and 0.5 eV for the third. By those, the first misses. Without GeO₂'s values, whose miss led us to change Ge's PAW file, the first group was 0.29 eV (26.6%) off, and the first misses. 49 more measured values have no calculated one. A measured peak's assignment to a bonding is itself often inferred, and some were measured on another shell, as Ga's and Ge's 3d. Of the shifts in the first two groups, O's 12 were 0.50 eV (32.1%) off. As a test of the frozen core, HSE06's shifts between gas molecules were set against all-electron ΔSCF in PySCF: O 1s was, on average over 15 shifts, 0.02 eV (1%) off. The oxide's binding energies include this model's interface dipole, and are probably too high: against 18 measurements, such stacks' barriers for electrons in our DFT code's HSE06 were 0.8 eV off on average (25%) with oxidised interfaces and 1.3 eV (42%) with stoichiometric ones, mostly too low. In r²SCAN, in two stacks on Ru, a 4 × 4 mesh of k-points lowered the metal's line by 0.12 to 0.13 eV, which can be most of a metal atom's shift, and six of the oxide's by up to 0.06 eV (6% of a shift of 1 eV). In four stacks, twice the area moved eight of the oxide's lines by −0.07 to +0.12 eV. It raised most those whose hole draws part of an electron into the oxide, as happens where the barrier is low. ", "notes": ["With spin, our DFT code's r²SCAN gives some of the clean stack's atoms moments of up to 0.6 μB, which these runs lack."], "conventions": "A shift is positive where the binding energy is higher, and counts from a layer's mean line in the clean stack: O 1s from that of the amorphous HfO₂. A mean line is that of the layer's regular inner atoms, with their mean initial state and the mean screening of up to three of them. In the oxide they are those 3 to 5.5 Å from the metal, which screens them more than it would a thick film, and so unevenly that this zero is uncertain by a few tenths of an eV. A shift's initial-state part is that of the core's Kohn–Sham level in the ground state, and its final-state part is the rest, which comes from how the hole is screened. Each binding energy is calculated as a difference from the same line in a gas, and put on an absolute scale by the measured O 1s at 539.9 eV in H₂O (as given in Huang, J. Chem. Theory Comput., 20, 7990, 2024). A shift uses no measured value. Bader charges are our DFT code's, in r²SCAN, without the hole. Atoms keep their numbers in the clean stack. A depth counts from the plane that divides two layers, which an interface's own atoms can lie on either side of. Added atoms follow the last. A change is an atom's binding energy with the defect, less its own in the clean stack. Places in Å count from the defect's centre, with z across the layers.", "mean_lines_of_the_clean_stack": [{"line": "O 1s", "layer": "amorphous HfO₂", "inner_atoms": 40, "of_which_a_hole_counts_in_the_mean": 3, "shift_eV": "the zero", "O 1s binding energy from the Fermi level, eV": {"r²SCAN": 531.42, "LAK": 531.39, "PBEsol": 531.46}, "standard_deviation_of_their_initial_state_shifts_in_PBEsol_eV": 0.31, "part of the line that is screening by the other layers, in the continuum model, eV": -0.3}], "the_same_atoms_in_the_clean_stack": [{"atom": "O269", "place": "3.2 Å into the amorphous HfO₂ from the electrode's outer plane at interface 1", "bonds_angstrom": {"Hf170": 2.008, "Hf142": 2.047, "Hf108": 2.297, "Hf264": 2.555}, "bader_charge": -1.34, "O 1s shift, eV": {"r²SCAN": -0.04, "LAK": -0.05, "PBEsol": 0.0}, "parts_of_PBEsol's_shift_eV": {"initial_state": 0.27, "final_state": -0.27}, "O 1s binding energy from the Fermi level, eV": {"r²SCAN": 531.38, "LAK": 531.34, "PBEsol": 531.47}, "its_gain_of_electrons_with_the_hole_in_r²SCAN": 0.0}, {"atom": "O270", "place": "4.7 Å into the amorphous HfO₂ from the electrode's outer plane at interface 1", "bonds_angstrom": {"Hf239": 1.981, "Hf118": 2.028, "Hf137": 2.057}, "bond_angles_degrees": [113, 122, 124], "bader_charge": -1.31, "O 1s shift, eV": {"r²SCAN": -0.07, "LAK": -0.08, "PBEsol": -0.06}, "parts_of_PBEsol's_shift_eV": {"initial_state": -0.25, "final_state": 0.19}, "O 1s binding energy from the Fermi level, eV": {"r²SCAN": 531.36, "LAK": 531.31, "PBEsol": 531.41}, "its_gain_of_electrons_with_the_hole_in_r²SCAN": 0.0}], "with_the_defect": [{"place": "3.8 Å into the amorphous HfO₂ from the electrode's outer plane at interface 1", "atoms_with_a_hole": [{"atom": "O269", "which": "3.6 Å from the defect's centre", "place": "3.3 Å into the amorphous HfO₂ from the electrode's outer plane at interface 1", "bonds_angstrom": {"Hf170": 2.023, "Hf142": 2.045, "Hf108": 2.289, "Hf264": 2.56}, "bader_charge": -1.34, "O 1s shift, eV": {"r²SCAN": -0.14, "LAK": -0.15, "PBEsol": -0.08}, "parts_of_PBEsol's_shift_eV": {"initial_state": 0.22, "final_state": -0.3}, "O 1s binding energy from the Fermi level, eV": {"r²SCAN": 531.28, "LAK": 531.24, "PBEsol": 531.38}, "its_gain_of_electrons_with_the_hole_in_r²SCAN": 0.01, "change_eV": {"r²SCAN": -0.1, "LAK": -0.1, "PBEsol": -0.09}, "parts_of_PBEsol's_change_eV": {"initial_state": -0.05, "final_state": -0.04}}, {"atom": "O270", "which": "2.5 Å from the defect's centre", "place": "4.7 Å into the amorphous HfO₂ from the electrode's outer plane at interface 1", "bonds_angstrom": {"Hf239": 1.988, "Hf118": 2.038, "Hf137": 2.041}, "bond_angles_degrees": [111, 121, 127], "bader_charge": -1.33, "O 1s shift, eV": {"r²SCAN": -0.23, "LAK": -0.26, "PBEsol": -0.2}, "parts_of_PBEsol's_shift_eV": {"initial_state": -0.23, "final_state": 0.03}, "O 1s binding energy from the Fermi level, eV": {"r²SCAN": 531.19, "LAK": 531.13, "PBEsol": 531.26}, "its_gain_of_electrons_with_the_hole_in_r²SCAN": 0.0, "change_eV": {"r²SCAN": -0.17, "LAK": -0.18, "PBEsol": -0.15}, "parts_of_PBEsol's_change_eV": {"initial_state": 0.02, "final_state": -0.17}}], "near_atoms_angstrom": {"Hf111": [0.88, 1.51, 0.99], "Hf170": [1.23, -1.1, -1.21], "Hf239": [-0.18, -1.35, 1.93], "Hf137": [-2.19, -0.58, -0.97], "O270": [-1.86, -1.39, 0.87], "O117": [0.65, -2.4, 0.48], "O237": [-1.29, 1.06, -2.0], "O245": [1.47, -0.12, 2.24], "O179": [-0.68, -1.96, -1.76], "O145": [2.05, 0.74, -1.74], "O164": [-1.26, 0.51, 2.53], "O208": [-2.7, 1.07, 0.14], "O259": [-0.94, 2.7, 0.64], "O263": [2.91, 1.3, 0.67], "O106": [1.46, 3.05, -0.14], "Hf154": [-2.13, 2.7, -1.02], "O269": [2.85, -2.15, -0.59]}, "PBEsol's initial-state changes of the near atoms' lines, with no hole, eV": {"Hf111 4f": 0.12, "Hf170 4f": -0.17, "Hf239 4f": -0.22, "Hf137 4f": -0.2, "O270 1s": 0.02, "O117 1s": 0.07, "O237 1s": 0.08, "O245 1s": 0.06, "O179 1s": 0.03, "O145 1s": 0.09, "O164 1s": 0.03, "O208 1s": -0.02, "O259 1s": -0.01, "O263 1s": 0.03, "O106 1s": -0.01, "Hf154 4f": 0.04, "O269 1s": -0.05}}], "agreement_of_the_functionals_on_the_changes": {"margin": 0.1, "all methods": {"on_each_atom's_sign": {"agree": 1, "disagree": 0, "too_close_to_tell": 1}, "on_each_pair's_order": {"agree": 0, "disagree": 0, "too_close_to_tell": 1}}, "LAK against r²SCAN": {"on_each_atom's_sign": {"agree": 1, "disagree": 0, "too_close_to_tell": 1}, "on_each_pair's_order": {"agree": 0, "disagree": 0, "too_close_to_tell": 1}, "mean_difference": -0.005, "mean_absolute_difference_as_percent_of_the_mean_size": 3.7, "mean_absolute_difference_in_changes_between_atoms_as_percent_of_their_mean_size": null}, "PBEsol against r²SCAN": {"on_each_atom's_sign": {"agree": 1, "disagree": 0, "too_close_to_tell": 1}, "on_each_pair's_order": {"agree": 0, "disagree": 0, "too_close_to_tell": 1}, "mean_difference": 0.015, "mean_absolute_difference_as_percent_of_the_mean_size": 11.1, "mean_absolute_difference_in_changes_between_atoms_as_percent_of_their_mean_size": null}}, "median minutes for one hole on 32 CPUs, with each functional starting from the last one's orbitals": {"PBEsol": 16.2, "r²SCAN": 11.4, "LAK": 11.5}, "run_times": ["single points of the ground state in VASP, in PBEsol, then r²SCAN, then LAK, 2 runs (284 to 285 atoms): 3,152 to 4,732 s each on 32 vCPUs (AMD EPYC).", "single points with a core hole in VASP, in PBEsol, then r²SCAN, then LAK, 7 runs (284 to 285 atoms): 1,966 to 2,989 s each on 32 vCPUs (AMD EPYC, Intel Xeon)."]}